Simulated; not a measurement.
{"formula": "CsOsRhP2", "space_group": "I-4m2", "property": "electric field gradients and quadrupole couplings", "method": {"name": "r²SCAN", "program": "dft", "known_error": "These runs use's own PAW data, which differ from the ground state's."}, "notes": ["The gradients are for atoms at rest. Vzz is the tensor's principal value of largest size. A coupling is the size of eQVzz/h, for the isotope's tabulated quadrupole moment Q (Stone, IAEA, INDC(NDS)-0833, 2021).", "Spin–orbit coupling is left out, which can move the gradients at and beside Os. In our tests it moved some heavy elements' by next to nothing, and Bi's in Bi₂Se₃ by over half.", "We haven't compared a gradient at Os with measurement, so the known error doesn't cover it."], "caution": "Some of these results are doubtful; see the notes after them.", "values": {"sites": {"Cs": {"Vzz_1e21_V_per_m2": -9.95, "asymmetry": 0.0, "isotope": "133Cs", "quadrupole_coupling_size_MHz": 0.826, "highest_NQR_line_MHz": 0.177}, "Os": {"Vzz_1e21_V_per_m2": 17.5, "asymmetry": 0.0, "Vzz_axis": "along c", "isotope": "189Os", "quadrupole_coupling_size_MHz": 364, "highest_NQR_line_MHz": 182}, "Rh": {"Vzz_1e21_V_per_m2": 5.79, "asymmetry": 0.0}, "P": {"Vzz_1e21_V_per_m2": -4.04, "asymmetry": 0.74}}}, "structure": {"cell": {"a": 3.97, "c": 14.421}, "sites": [["Cs", "2a", 0, 0, 0], ["Os", "2c", 0, 0.5, 0.25], ["Rh", "2d", 0, 0.5, 0.75], ["P", "4e", 0, 0, 0.334]], "relaxed_in": "r²SCAN", "starting_structure": "a calculated one from the Open Quantum Materials Database"}, "ground_state": {"method": "r²SCAN", "program": "dft", "energy_above_hull_meV_per_atom": 0, "magnetic_order": "none"}, "notes_on_the_results": {"notes": ["By Löwdin's projections in the DFT code, Os's d orbitals hold 7.16 electrons, and dxy + dx²−y² − (dxz + dyz)/2 − dz² is −0.34, with z along the axis of Vzz. These counts move charge from anions to cations, so they compare only between sites with like neighbours, and to about 0.03 electron. A positive imbalance makes Vzz more positive, but uneven p orbitals, which aren't counted, often outweigh it.", "At Cs, Rh and P, a coarser mesh of k-points may change the gradient by up to a quarter, or by 0.04 × 10²¹ V/m² where it is small."]}, "run_times": {"this_property": ["r²SCAN single point with electric field gradients (5 atoms, 3,456 k-points): 66 s on 4 vCPUs (Intel Xeon).", "r²SCAN single point with electric field gradients on a coarser k-mesh as a check (5 atoms, 1,728 k-points): 22 s on 4 vCPUs (Intel Xeon).", "r²SCAN single point (5 atoms, 800 k-points): 21 s on 4 vCPUs (Intel Xeon).", "Together these used 7.3 vCPU-minutes."]}}